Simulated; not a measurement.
{"material": "amorphous Ca₀.₇Si₀.₃O₁.₃ on 4H-SiC", "family": "amorphous insulators on GaN and silicon carbide", "design": {"channel": "4H-SiC", "host": "Ca", "guest": "Si", "share": 0.3, "nitrogen": 0}, "what": "one cell of amorphous Ca₀.₇Si₀.₃O₁.₃", "formula": "Ca35O65Si15", "method": "Quenched from the melt with the learned potential PET-MAD, which also gave the vibrations, and relaxed with its cell in r²SCAN (our DFT code). The gap with vibrations is from one snapshot, so its difference from the gap at rest is noisy. A gap is at Γ. It passes over one filled level for every 20 anions, and up to as many empty ones that are spread over fewer than ten atoms. Our DFT code is version 0.2.0, and VASP is version 6.6.1, in our patched build r10. PET-MAD gives forces in two ways, as the gradient of its energy and by a quicker direct prediction, which needn't agree with it. This cell was quenched with the gradient, and the glasses in the method's own check against measurements with the direct forces. The optical permittivity is from r²SCAN in VASP.", "check_against_measurements": {"summary": "Barriers for holes were compared with 18 photoemission values from three groups, mostly of simple oxides on GaN. A change of insulator within one group's values was 0.63 eV off, against 1.03 eV for predicting no change, but among the metal oxides alone it was hardly better than predicting no change. Barriers for electrons failed the same check (1.6 eV off, no better than no change), and oxynitrides, the interface's own dipole and the other properties are unchecked.", "properties": {"barrier for holes": {"bar": "missed, with an error in a change of 0.63 eV, where 0.5 was allowed and predicting no change gives 1.03", "least_change_taken_as_resolved": "0.65 eV"}}, "failed": {"barrier for electrons": "an error in a change of 1.63 eV, against a bar of 0.50 and 1.60 for predicting no change"}}, "known_limit": "Against 12 measured cases on GaN and SiC, ten of this method's conduction edges were within about 0.8 eV, as often high as low. MgO's was about 3 eV too low, and that of an oxide of Al and Ti 1.5 eV too high. So a change in the barrier for electrons between insulators was no better than predicting none.", "caveats": ["By our own rule, a cell is partly crystallised if its cations' strongest Bragg peak is over half a perfect crystal's. Glassy ones have 0.15 to 0.4 of it, and some lie between.", "The hybrid's gaps of these glasses can miss those of real films by about 2 eV either way. Silica's is 9.9 eV against a measured 8.9 (Afanas'ev and Stesmans, 2000), and MgO's barriers on GaN are 2.3 eV for holes and 0.1 for electrons, against a measured 1.2 and 2.8 (Supardan and colleagues, 2019)."], "quench_ps": 13.8, "partly_crystallised": false, "density_g_cm3": 2.852, "optical_permittivity_zz": 2.818, "gap_ev": {"r2scan": 4.155, "hse06": 5.167, "dielectric_dependent_pbe0": 6.853, "dielectric_dependent_pbe0_with_vibrations": 6.534}, "cations": {"Ca": {"anions_around": 5.629, "median_bond_angstrom": 2.376}, "Si": {"anions_around": 4.0, "median_bond_angstrom": 1.634}}, "largest_force_left_ev_angstrom": 0.062, "structure_from_learned_potential": {"lattice_angstrom": [[11.86, 0.0, 0.0], [0.0, 11.86, 0.0], [0.0, 0.0, 11.86]], "sites_fractional": [["Si", 0.3944, 0.2943, 0.5957], ["Ca", 0.0839, 0.8624, 0.26], ["Ca", 0.8537, 0.9916, 0.461], ["Ca", 0.0264, 0.6031, 0.3165], ["Ca", 0.986, 0.3735, 0.1101], ["O", 0.1879, 0.3473, 0.108], ["O", 0.9359, 0.7672, 0.3545], ["O", 0.4125, 0.6741, 0.351], ["Ca", 0.2645, 0.6457, 0.0026], ["Si", 0.0233, 0.6716, 0.0339], ["O", 0.2742, 0.5759, 0.8356], ["O", 0.1833, 0.7092, 0.341], ["Ca", 0.8175, 0.705, 0.4958], ["O", 0.8173, 0.9214, 0.8012], ["O", 0.4366, 0.7007, 0.0697], ["O", 0.7073, 0.8428, 0.4221], ["O", 0.9371, 0.1779, 0.0985], ["O", 0.9563, 0.0928, 0.807], ["O", 0.6618, 0.1025, 0.1109], ["Ca", 0.0733, 0.9004, 0.9677], ["O", 0.8123, 0.0863, 0.6425], ["Ca", 0.8511, 0.7241, 0.7934], ["Ca", 0.4271, 0.2688, 0.3502], ["Ca", 0.2927, 0.0886, 0.1651], ["Si", 0.8019, 0.5925, 0.0869], ["Si", 0.9706, 0.0511, 0.1431], ["Si", 0.9676, 0.5387, 0.6238], ["O", 0.916, 0.663, 0.1266], ["O", 0.9807, 0.3363, 0.8826], ["Ca", 0.4498, 0.8564, 0.9462], ["O", 0.1137, 0.7528, 0.0978], ["Ca", 0.9022, 0.2627, 0.6942], ["Ca", 0.8163, 0.4251, 0.8883], ["O", 0.5639, 0.011, 0.583], ["O", 0.6977, 0.6431, 0.1603], ["O", 0.512, 0.2932, 0.5233], ["O", 0.7953, 0.3362, 0.5411], ["Ca", 0.5651, 0.7188, 0.4856], ["O", 0.338, 0.0593, 0.4338], ["Si", 0.2652, 0.9327, 0.8137], ["O", 0.4814, 0.7269, 0.6617], ["Ca", 0.1527, 0.1656, 0.4507], ["O", 0.6298, 0.1126, 0.8371], ["Ca", 0.4125, 0.4507, 0.8234], ["Ca", 0.7068, 0.4745, 0.2989], ["O", 0.372, 0.4195, 0.6469], ["O", 0.3987, 0.9713, 0.804], ["O", 0.2632, 0.6411, 0.5316], ["O", 0.5734, 0.5648, 0.7959], ["Ca", 0.7904, 0.1834, 0.2548], ["Ca", 0.5614, 0.2781, 0.0836], ["O", 0.491, 0.1132, 0.2497], ["O", 0.1049, 0.027, 0.1219], ["O", 0.0834, 0.4786, 0.6584], ["O", 0.2644, 0.8225, 0.8974], ["O", 0.372, 0.4571, 0.0355], ["Ca", 0.3923, 0.1561, 0.8693], ["Si", 0.8917, 0.0053, 0.7208], ["O", 0.226, 0.891, 0.6891], ["O", 0.9066, 0.9581, 0.0632], ["O", 0.1392, 0.9606, 0.4262], ["O", 0.5969, 0.914, 0.2185], ["O", 0.9921, 0.7325, 0.9171], ["O", 0.9411, 0.4976, 0.4869], ["O", 0.3271, 0.8393, 0.462], ["Si", 0.2725, 0.9491, 0.3939], ["Si", 0.1974, 0.356, 0.2503], ["O", 0.2123, 0.224, 0.2836], ["Ca", 0.7915, 0.0805, 0.961], ["Ca", 0.4331, 0.8143, 0.2129], ["Ca", 0.0916, 0.8244, 0.561], ["O", 0.9271, 0.0298, 0.2724], ["O", 0.2506, 0.3163, 0.899], ["O", 0.9607, 0.9324, 0.6271], ["Si", 0.2955, 0.7068, 0.4176], ["O", 0.3879, 0.1926, 0.6863], ["O", 0.9718, 0.6761, 0.619], ["Ca", 0.4325, 0.5264, 0.2113], ["Ca", 0.0792, 0.1831, 0.9208], ["Ca", 0.59, 0.6336, 0.9822], ["Si", 0.5546, 0.0319, 0.1585], ["O", 0.2905, 0.2807, 0.5043], ["O", 0.8644, 0.5046, 0.7081], ["O", 0.7239, 0.1112, 0.4051], ["Si", 0.6424, 0.2485, 0.8511], ["O", 0.5208, 0.3018, 0.8857], ["O", 0.1979, 0.0349, 0.8746], ["O", 0.7789, 0.6094, 0.9528], ["O", 0.2838, 0.9216, 0.2608], ["O", 0.8187, 0.4604, 0.1111], ["O", 0.7049, 0.3119, 0.7464], ["O", 0.0732, 0.546, 0.0183], ["Ca", 0.6359, 0.9514, 0.7382], ["Ca", 0.2221, 0.4545, 0.5306], ["Ca", 0.3011, 0.7015, 0.7083], ["Ca", 0.6634, 0.1849, 0.5718], ["O", 0.555, 0.3872, 0.2356], ["O", 0.0015, 0.2749, 0.5018], ["O", 0.3715, 0.2303, 0.061], ["O", 0.0831, 0.4225, 0.2799], ["O", 0.8586, 0.3524, 0.328], ["O", 0.7234, 0.2719, 0.9606], ["O", 0.6994, 0.7038, 0.6658], ["Ca", 0.7791, 0.8238, 0.2434], ["Ca", 0.1218, 0.4615, 0.844], ["O", 0.3058, 0.4234, 0.2971], ["O", 0.594, 0.7784, 0.851], ["Ca", 0.683, 0.4696, 0.6203], ["Si", 0.2997, 0.3409, 0.0249], ["Ca", 0.5829, 0.9963, 0.401], ["Ca", 0.3871, 0.0156, 0.6139], ["Si", 0.9014, 0.3578, 0.4577], ["Si", 0.5855, 0.6915, 0.742], ["O", 0.6793, 0.5752, 0.4558], ["O", 0.4555, 0.9926, 0.0702]]}, "structure_after_r2scan": {"lattice_angstrom": [[11.296, -0.232, 0.242], [-0.232, 11.888, -0.234], [0.242, -0.234, 12.431]], "sites_fractional": [["Si", 0.3936, 0.3173, 0.5964], ["Ca", 0.0708, 0.8522, 0.2493], ["Ca", 0.8413, 0.9868, 0.4507], ["Ca", 0.0199, 0.5934, 0.3268], ["Ca", 0.9918, 0.3611, 0.1847], ["O", 0.2133, 0.3737, 0.1292], ["O", 0.9271, 0.7525, 0.3515], ["O", 0.4218, 0.6832, 0.3447], ["Ca", 0.2476, 0.661, 0.9993], ["Si", 0.9719, 0.6842, 0.0069], ["O", 0.2937, 0.5665, 0.8523], ["O", 0.1905, 0.6951, 0.303], ["Ca", 0.818, 0.7241, 0.5067], ["O", 0.8056, 0.9534, 0.7919], ["O", 0.4288, 0.7042, 0.0611], ["O", 0.6927, 0.8453, 0.4301], ["O", 0.9422, 0.1825, 0.1822], ["O", 0.994, 0.0897, 0.7396], ["O", 0.6611, 0.1092, 0.1087], ["Ca", 0.0842, 0.9079, 0.9758], ["O", 0.8126, 0.0859, 0.6196], ["Ca", 0.8623, 0.7687, 0.7604], ["Ca", 0.4547, 0.2699, 0.3561], ["Ca", 0.3002, 0.087, 0.1676], ["Si", 0.7743, 0.5745, 0.1263], ["Si", 0.9712, 0.0555, 0.1403], ["Si", 0.9793, 0.5513, 0.632], ["O", 0.8435, 0.6889, 0.0789], ["O", 0.989, 0.3209, 0.8383], ["Ca", 0.4535, 0.8541, 0.9472], ["O", 0.0759, 0.7428, 0.0816], ["Ca", 0.914, 0.2576, 0.6812], ["Ca", 0.8394, 0.4306, 0.8832], ["O", 0.544, 0.0256, 0.5822], ["O", 0.6723, 0.6197, 0.2131], ["O", 0.5246, 0.3206, 0.5354], ["O", 0.8029, 0.3353, 0.5418], ["Ca", 0.5532, 0.7103, 0.4924], ["O", 0.3309, 0.0484, 0.4458], ["Si", 0.2725, 0.9271, 0.8119], ["O", 0.4701, 0.7146, 0.6666], ["Ca", 0.1583, 0.1634, 0.4362], ["O", 0.6132, 0.1133, 0.8316], ["Ca", 0.4108, 0.4228, 0.809], ["Ca", 0.7256, 0.4749, 0.3377], ["O", 0.3538, 0.443, 0.638], ["O", 0.4135, 0.9667, 0.7991], ["O", 0.246, 0.6233, 0.4973], ["O", 0.5783, 0.5548, 0.7731], ["Ca", 0.7517, 0.2012, 0.2636], ["Ca", 0.5882, 0.3055, 0.0713], ["O", 0.4908, 0.1051, 0.2602], ["O", 0.1099, 0.0174, 0.1389], ["O", 0.1052, 0.5104, 0.6701], ["O", 0.2585, 0.8268, 0.8991], ["O", 0.4221, 0.4485, 0.0473], ["Ca", 0.4025, 0.1548, 0.8758], ["Si", 0.8883, 0.0084, 0.6945], ["O", 0.2237, 0.8962, 0.694], ["O", 0.9479, 0.0481, 0.0088], ["O", 0.1161, 0.9627, 0.4201], ["O", 0.6019, 0.9172, 0.2195], ["O", 0.9614, 0.7672, 0.9083], ["O", 0.9662, 0.4967, 0.502], ["O", 0.2915, 0.8286, 0.4545], ["Si", 0.2578, 0.9437, 0.3934], ["Si", 0.2353, 0.3638, 0.2616], ["O", 0.2392, 0.2305, 0.2838], ["Ca", 0.7655, 0.0683, 0.9508], ["Ca", 0.4293, 0.8123, 0.2054], ["Ca", 0.1019, 0.8331, 0.5658], ["O", 0.8989, 0.9627, 0.2152], ["O", 0.26, 0.3262, 0.9208], ["O", 0.9242, 0.9017, 0.6129], ["Si", 0.2863, 0.6969, 0.3956], ["O", 0.3882, 0.2343, 0.6996], ["O", 0.9803, 0.6858, 0.6175], ["Ca", 0.4796, 0.5352, 0.2153], ["Ca", 0.0705, 0.1684, 0.8879], ["Ca", 0.5512, 0.5933, 0.9605], ["Si", 0.557, 0.0309, 0.1644], ["O", 0.2977, 0.2753, 0.5077], ["O", 0.8687, 0.5134, 0.7104], ["O", 0.7146, 0.1099, 0.4058], ["Si", 0.6522, 0.2468, 0.8439], ["O", 0.5349, 0.3112, 0.8881], ["O", 0.2124, 0.0369, 0.8739], ["O", 0.7112, 0.5035, 0.0282], ["O", 0.2819, 0.923, 0.2663], ["O", 0.8712, 0.5096, 0.1922], ["O", 0.7144, 0.3035, 0.7393], ["O", 0.0014, 0.5563, 0.9663], ["Ca", 0.6117, 0.9492, 0.7212], ["Ca", 0.1914, 0.4375, 0.5087], ["Ca", 0.2914, 0.6276, 0.6838], ["Ca", 0.6609, 0.1873, 0.5714], ["O", 0.6076, 0.3536, 0.2495], ["O", 0.026, 0.2861, 0.507], ["O", 0.3828, 0.2281, 0.0616], ["O", 0.1211, 0.4235, 0.317], ["O", 0.8824, 0.3543, 0.3443], ["O", 0.7452, 0.2602, 0.942], ["O", 0.6969, 0.7314, 0.6673], ["Ca", 0.766, 0.81, 0.2529], ["Ca", 0.1253, 0.4558, 0.8455], ["O", 0.3552, 0.4238, 0.3029], ["O", 0.5876, 0.7594, 0.8544], ["Ca", 0.6828, 0.4629, 0.6261], ["Si", 0.3219, 0.3452, 0.0366], ["Ca", 0.561, 0.9906, 0.405], ["Ca", 0.3633, 0.0499, 0.624], ["Si", 0.9191, 0.3604, 0.468], ["Si", 0.5809, 0.6878, 0.7393], ["O", 0.6839, 0.5779, 0.482], ["O", 0.456, 0.9826, 0.0809]]}, "run_times": ["r²SCAN and HSE06 on the channel's crystal in our DFT code (8 atoms): 8 s on 16 vCPUs (Intel Xeon).", "melt and quench of the insulator on the channel with PET-MAD, 10 runs (286 atoms): 1,380 to 2,929 s each on 16 vCPUs (AMD EPYC).", "r²SCAN relaxation of the stack in our DFT code, 10 runs (382 atoms): 188 to 644 s each on 16 vCPUs (AMD EPYC, Intel Xeon).", "melt, quench and vibrations of the glass with PET-MAD, on its energy's gradient, 6 runs (115 atoms): 4,352 to 6,070 s each on 4 vCPUs (AMD EPYC).", "r²SCAN relaxation of the glass in our DFT code, 6 runs (115 atoms): 104 to 885 s each on 16 vCPUs (AMD EPYC, Intel Xeon).", "levels of the glass in our DFT code, once with HSE06 and twice with dielectric-dependent PBE0, 6 runs (115 atoms): 193 to 770 s each on 16 vCPUs (AMD EPYC, Intel Xeon)."]}